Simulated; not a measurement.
{"formula": "TiPt3", "space_group": "Pmmn", "property": "electric field gradients and quadrupole couplings", "method": {"name": "r²SCAN", "program": "dft", "known_error": "These runs use's own PAW data, which differ from the ground state's."}, "notes": ["The gradients are for atoms at rest. Vzz is the tensor's principal value of largest size. A coupling is the size of eQVzz/h, for the isotope's tabulated quadrupole moment Q (Stone, IAEA, INDC(NDS)-0833, 2021). A site's number counts its element's sites in the structure's order.", "Spin–orbit coupling is left out, which can move the gradients at and beside Pt. In our tests it moved some heavy elements' by next to nothing, and Bi's in Bi₂Se₃ by over half."], "caution": "Some of these results are doubtful; see the notes after them.", "structure": {"origin_choice": 2, "cell": {"a": 4.446, "b": 5.567, "c": 4.884}, "sites": [["Ti", "2a", 0.25, 0.25, 0.1643], ["Pt", "2b", 0.25, 0.75, 0.1678], ["Pt", "4e", 0.25, 0.0024, 0.6703]], "relaxed_in": "r²SCAN", "starting_structure": "a calculated one from the Alexandria database"}, "values": {"sites": {"Ti": {"Vzz_1e21_V_per_m2": 1.45, "asymmetry": 0.12, "isotope": "49Ti", "quadrupole_coupling_size_MHz": 8.67, "highest_NQR_line_MHz": 1.86}, "Pt1": {"Vzz_1e21_V_per_m2": 11.8, "asymmetry": 0.25, "Vzz_axis": "along b (towards a neighbouring Ti)"}, "Pt2": {"Vzz_1e21_V_per_m2": -3.47, "asymmetry": 0.51, "Vzz_axis": "at 67° to its shortest bond (to Pt)"}}}, "ground_state": {"method": "r²SCAN", "program": "dft", "energy_above_hull_meV_per_atom": 42, "magnetic_order": "none"}, "notes_on_the_results": {"notes": ["By Löwdin's projections in the DFT code, Pt1's d orbitals hold 8.98 electrons, and dxy + dx²−y² − (dxz + dyz)/2 − dz² is +0.02, with z along the axis of Vzz; Pt2's d orbitals hold 8.96 electrons, and dxy + dx²−y² − (dxz + dyz)/2 − dz² is −0.04, with z along the axis of Vzz. These counts move charge from anions to cations, so they compare only between sites with like neighbours, and to about 0.03 electron. A positive imbalance makes Vzz more positive, but uneven p orbitals, which aren't counted, often outweigh it.", "The gradient at Pt1 and Pt2 is what is left of large parts that cancel.", "At Ti, a coarser mesh of k-points may change the gradient by up to a quarter, or by 0.04 × 10²¹ V/m² where it is small.", "We haven't compared a gradient at Pt1 and Pt2 with measurement, so the known error doesn't cover it.", "The remaining notes are on the crystal's structure and ground state.", "The crystal lies 42 meV per atom above another structure of this formula, one from the Materials Project in space group P-3m1."]}, "run_times": {"this_property": ["r²SCAN single point with electric field gradients (8 atoms, 3,120 k-points): 79 s on 4 vCPUs (Intel Xeon).", "r²SCAN single point with electric field gradients on a coarser k-mesh as a check (8 atoms, 1,440 k-points): 95 s on 4 vCPUs (Intel Xeon).", "r²SCAN single point (8 atoms, 756 k-points): 24 s on 4 vCPUs (AMD EPYC).", "Together these used 13 vCPU-minutes."]}}